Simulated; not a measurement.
{"formula": "Sc2Ru3Ga", "space_group": "R-3m", "property": "orbital make-up of the electronic states", "method": {"name": "r²SCAN, with Löwdin's projections of the states", "program": "our DFT code", "known_error": "In our tests on 61 crystals, our DFT code and VASP agreed within 0.05 eV on a centre and 1 point on a share nine times in ten, but another choice of orbitals often changes a share by 10 to 60% of itself, and typically moves a centre by 0.1 eV, or by 0.3 for an early metal's d and 0.7 for a metal's p."}, "notes": ["Our DFT code projects the states on free atoms' orbitals, made orthogonal by Löwdin's method, and our own script averages over energy, so counts and shares are approximate.", "A shell's centre is the mean energy of the middle 80% of its filled states, over all its element's atoms, and its marks are the means around their 10% and 90% points. Its count includes its share of the bonds, so a formally empty shell has one too.", "Energies are from the Fermi level, and states are counted down to −12 eV, or −17 for Sc 3d, Ga 4s and Ga 4p. A shell may have gaps between its marks, so its centre is a mean and needn't be a level. Weight in a distant band can pull a mark far out, and the centre too.", "Densities of states are of both spins, and are converged to about 5%, except beside narrow peaks and in dips. Those at the Fermi level are averaged over about 0.1 eV, so beside a steep edge they take in its tail.", "The rest of the states lies in shells that aren't named, such as most elements' outer s, or in no orbital, as between the atoms. Most metals' empty p shells aren't projected on, so their neighbours' counts and shares take in part of that weight.", "The d shell of Sc is wide enough to take in part of the neighbours' states, so its weight in the filled states and at the Fermi level can be too high.", "The remaining notes are on the crystal's structure and ground state.", "r²SCAN can give a metal moments that are too large, or that the real one lacks, and can choose the wrong order."], "caution": "The crystal's structure or ground state is in some doubt; see the notes after the results.", "structure": {"cell": {"a": 5.256, "c": 12.342}, "sites": [["Sc", "6c", 0, 0, 0.3762], ["Ru", "9d", 0.5, 0, 0.5], ["Ga", "3a", 0, 0, 0]], "relaxed_in": "r²SCAN", "starting_structure": "a calculated one from the Alexandria database"}, "values": {"filled_shells": {"Sc 3d": {"electrons_per_atom": 1.7, "centre_eV": -2.03, "lower_mark_eV": -4.4, "upper_mark_eV": -0.4}, "Ru 4d": {"electrons_per_atom": 7.3, "centre_eV": -2.61, "lower_mark_eV": -4.5, "upper_mark_eV": -0.7}, "Ga 4s": {"electrons_per_atom": 1.1, "centre_eV": -7.51, "lower_mark_eV": -8.5, "upper_mark_eV": -3.2}, "Ga 4p": {"electrons_per_atom": 2.4, "centre_eV": -3.4, "lower_mark_eV": -5.1, "upper_mark_eV": -1.1}}, "states_at_the_fermi_level_per_eV_per_atom": 0.62, "mean_states_per_eV_per_atom_in_ranges_from_the_fermi_level": {"−1.5 to 0 eV": 0.85, "−0.3 to 0 eV": 0.65, "0 to 0.3 eV": 0.64, "0 to 1.5 eV": 0.85}, "shares_at_the_fermi_level_percent": {"Ru 4d": 49, "Sc 3d": 27, "Ga 4p": 7, "Ga 4s": 2, "the rest": 15}, "states_at_the_fermi_level_per_eV_per_atom_of_its_element": {"Sc 3d": 0.51, "Ru 4d": 0.61, "Ga 4s": 0.061, "Ga 4p": 0.27}}, "ground_state": {"method": "r²SCAN", "program": "our DFT code", "energy_above_hull_meV_per_atom": 42, "magnetic_order": "ferromagnetic"}, "notes_on_the_results": {"notes": ["Within 1.5 eV of the Fermi level the density of states, per eV and atom and averaged over about 0.1 eV, is highest (1.35) at the upper end of that range. Within 1.5 eV of the Fermi level it is lowest (0.61) at +0.10 eV.", "The remaining notes are on the crystal's structure and ground state.", "The ground state leaves out spin–orbit coupling, which is strong on Ru, and can change or remove the moments, and with them the order and any gap."]}, "run_times": {"this_property": ["Our DFT code, r²SCAN single point with density of states (6 atoms, 8×8×8 k-mesh, 15×15×15 k-mesh for the density of states, spin-polarised): 20 s on 16 vCPUs (AMD EPYC)."]}}